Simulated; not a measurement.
{"material": "amorphous SiO₂/largely crystalline HfO₂ with an oxide layer of 50% Hg and 50% Yb", "family": "dipole layers between amorphous silica and largely crystalline hafnia", "design": {"dopant": "Yb", "codopant": "Hg", "share": 50}, "added_cations_1e14_per_cm2": {"Hg": 3.63, "Yb": 3.63}, "method": "Learned potentials made this structure. NEP89 quenched the two films, and PET-MAD relaxed them, and then, with every mass set to 25 u, melted the middle of the stack at 5000 K, held it at 3200 K for 4.5 ps, cooled it to 1400 K in 9 ps and then to 100 K, and relaxed it. r²SCAN in VASP at 420 eV (PAW, Γ point, dipole correction) then relaxed it for up to 12 steps, towards 0.12 eV/Å. Atoms tagged 0 stayed where the potentials put them, and those tagged 2 moved as one body. A threshold shift is the vacuum step of a blank, which is the same stack with a layer of HfO₂, less this stack's. The learned potential is poor for open 4f shells, so it melted Lu in place of Yb, and only the DFT relaxation tells the two apart. There Yb is trivalent, with its 4f electrons held in the core, so their levels are left out of the gap. Our DFT code has no PAW file of Eu, Gd or Yb with 4f in the core, so VASP calculated these cells. The undoped ones are our DFT code's.", "check_against_measurements": "This method missed its check: for six elements, differences between mean shifts were 0.32 V off, where 0.25 was allowed and predicting no change gives 0.44. That supports a large change's direction, and not its size. The other quantities are unchecked. No measured shift was compared for Hg. No measured shift was compared for Yb.", "limits": "There is no silicon channel, gate metal or fixed charge, and the layer was put at the interface by hand. The potentials have no explicit long-range electrostatics. PET-MAD's energies favour large dipoles more than r²SCAN's do, so it probably exaggerates differences between layers. The slab's free faces can set its gap. The melt's height is fixed by an assumed volume for each oxide, which the added thickness mostly repeats.", "note": "This is one small glass. Its step scatters from glass to glass by 0.6 to 1.2 V, depending on the layer, so only the mean of many is a prediction. A state's shares are of its weight inside VASP's PAW spheres, and another division would give other shares.", "zero_of_the_shifts": "The blank only adds HfO₂ to HfO₂, which should shift nothing, yet its vacuum step lies 0.26 ± 0.05 V from that of the stack with no layer, for an unknown cause. So the zero of these shifts is unsure by about that much, and those from the blank were mostly more negative than the measured ones.", "r2SCAN": {"vacuum_step_hafnia_less_silica_eV": -0.899, "slab_gap_eV": 2.243, "highest_filled_state_shares": {"O": 0.84, "Si": 0.01, "Hf": 0.0, "Yb": 0.0, "Hg": 0.15}, "lowest_empty_state_shares": {"O": 0.45, "Si": 0.01, "Hf": 0.05, "Yb": 0.03, "Hg": 0.46}, "threshold_shift_V": -0.69, "largest_force_left_eV_per_angstrom": 2.093, "dopants": {"Hg": {"effective_coordination_number": 2.42, "oxygen_bond_angstrom": 2.086, "share_of_its_oxygens_on_Si": 0.6, "share_of_its_oxygens_on_Hf": 0.4}, "Yb": {"effective_coordination_number": 4.77, "oxygen_bond_angstrom": 2.174, "share_of_its_oxygens_on_Si": 0.5, "share_of_its_oxygens_on_Hf": 0.55}}, "Si_O_Si_bridges": 41, "oxygens_on_one_Si": 14, "O_O_bonds": 0}, "structure_from_the_learned_potentials": {"cell_angstrom": [10.5, 10.5, 29.0], "elements": "O Si O O Si O O O O O O O Si Si O O Si Si O O Si O O O O O O Si Si O Si Si O Si Si Si O Si O O O Si Si O O O O O Si Si O O Si Si O O O O O O Si O O O O Si O O O O Si O O O O Hf O O Hf O O O O O O O Hf O O O O O O Hf O O O O Hf O O O Hf Hf O O Hf Hf O O O O O O O O Hf O Hf O Hf Hf O Hf O Hf O Hf O Hf Hf O Hf O O Hf O Hf Hf O O Hf O Hf O Yb O Hg O Hg O O O O O Yb Hg Yb O O Yb Hg", "tags": "111010100010011100000100100111111011000101011111000100100001010010110010122222112211112221212122112212111122211111121222122221212111212122211211111111111111111111", "positions_angstrom": [[9.792, 8.365, 9.842], [9.365, 8.384, 11.429], [6.677, 0.827, 12.284], [10.174, 3.996, 5.215], [5.227, 3.076, 10.994], [6.128, 1.006, 5.692], [3.768, 3.44, 10.393], [4.032, 7.667, 8.316], [0.287, 7.834, 7.53], [8.171, 8.088, 7.88], [4.779, 2.754, 12.556], [9.475, 1.37, 5.606], [5.433, 10.312, 6.587], [3.55, 4.749, 9.474], [4.378, 9.58, 13.58], [2.306, 10.071, 15.32], [9.619, 8.668, 8.28], [2.504, 10.096, 6.848], [2.319, 4.42, 5.593], [2.261, 8.677, 6.046], [0.765, 8.012, 5.986], [7.018, 6.8, 10.007], [1.303, 0.606, 6.475], [10.314, 9.224, 5.375], [8.163, 9.48, 11.434], [5.412, 8.695, 6.269], [7.575, 3.194, 5.516], [8.89, 5.805, 13.067], [1.307, 6.312, 14.242], [2.393, 5.524, 10.229], [5.974, 5.801, 10.759], [8.05, 0.608, 11.429], [10.254, 3.991, 9.747], [4.936, 7.294, 7.012], [1.808, 6.693, 11.225], [10.458, 4.508, 11.265], [6.409, 2.52, 7.819], [6.594, 1.3, 8.88], [6.242, 6.45, 7.459], [1.056, 3.702, 12.118], [8.523, 5.543, 8.438], [3.498, 0.154, 14.411], [10.264, 0.127, 6.259], [7.888, 1.06, 9.807], [9.037, 4.535, 12.06], [2.148, 6.67, 12.851], [6.393, 4.181, 10.903], [5.425, 6.279, 12.162], [9.132, 2.937, 5.923], [0.816, 5.0, 5.847], [6.099, 10.469, 8.07], [2.277, 8.012, 10.419], [6.217, 2.586, 6.194], [9.75, 4.507, 8.312], [0.156, 8.751, 12.296], [9.269, 3.171, 7.527], [0.504, 5.069, 7.445], [4.152, 6.164, 6.135], [0.719, 6.55, 5.282], [4.395, 9.478, 10.31], [3.755, 4.588, 6.366], [0.281, 6.141, 11.148], [2.544, 9.824, 8.44], [3.454, 4.271, 7.929], [9.343, 1.289, 12.087], [7.463, 6.754, 8.452], [4.857, 5.651, 9.605], [5.499, 1.714, 10.101], [3.888, 0.28, 6.446], [4.923, 3.544, 5.867], [3.338, 8.726, 9.393], [9.679, 10.195, 7.722], [6.305, 3.995, 16.092], [2.81, 2.436, 21.765], [0.084, 2.427, 21.96], [4.214, 7.677, 22.256], [2.842, 0.679, 23.716], [8.094, 0.679, 23.717], [5.364, 4.234, 17.832], [8.58, 7.131, 12.166], [0.078, 5.924, 21.965], [8.088, 4.178, 23.731], [7.189, 4.99, 18.413], [7.088, 7.596, 19.597], [7.085, 10.034, 18.25], [10.017, 4.418, 16.485], [9.461, 4.174, 22.256], [2.838, 4.176, 23.726], [0.403, 0.672, 23.775], [10.07, 1.557, 17.715], [2.801, 5.922, 21.768], [2.038, 4.945, 14.853], [8.051, 5.922, 21.77], [0.442, 7.67, 17.371], [8.061, 2.438, 21.77], [0.084, 9.422, 21.957], [3.05, 1.023, 17.812], [1.574, 6.227, 18.221], [1.552, 2.427, 23.348], [8.091, 7.675, 23.721], [4.691, 6.205, 18.299], [5.649, 7.682, 23.785], [8.386, 9.247, 19.661], [10.428, 2.23, 19.61], [1.581, 2.394, 15.658], [9.503, 4.133, 20.101], [4.214, 4.178, 22.255], [6.803, 2.43, 23.353], [5.33, 9.426, 21.964], [10.149, 10.384, 15.678], [9.248, 0.596, 20.125], [3.575, 7.794, 20.08], [5.251, 2.405, 18.526], [3.976, 4.219, 20.112], [4.123, 0.678, 20.172], [0.399, 7.675, 23.78], [1.382, 4.123, 16.753], [5.654, 0.678, 23.778], [9.466, 7.673, 22.253], [5.647, 4.178, 23.784], [5.853, 7.841, 18.068], [4.22, 0.68, 22.252], [2.839, 7.675, 23.723], [6.798, 5.927, 23.356], [5.335, 2.431, 21.963], [3.086, 5.95, 19.476], [5.327, 5.93, 21.969], [8.711, 0.286, 16.995], [2.808, 9.425, 21.767], [8.537, 5.896, 19.558], [1.396, 0.608, 16.704], [1.532, 1.021, 19.863], [1.55, 9.422, 23.348], [2.843, 1.054, 13.179], [8.06, 9.425, 21.768], [2.944, 9.729, 19.443], [0.396, 4.174, 23.782], [9.471, 0.674, 22.25], [6.801, 9.427, 23.35], [4.452, 9.303, 18.023], [9.438, 9.109, 17.901], [1.547, 5.922, 23.352], [6.765, 7.251, 16.516], [3.192, 2.392, 19.375], [9.333, 6.51, 17.817], [8.084, 5.428, 16.296], [1.392, 3.354, 18.766], [10.275, 10.481, 13.532], [7.172, 1.023, 15.999], [5.806, 3.234, 14.293], [4.495, 1.078, 15.313], [7.75, 5.579, 14.166], [9.557, 7.652, 20.188], [1.117, 7.321, 15.526], [3.394, 4.073, 17.519], [5.277, 0.697, 17.295], [6.856, 9.908, 14.54], [2.289, 3.077, 13.579], [10.283, 5.958, 13.875], [1.535, 9.293, 18.009], [4.664, 0.27, 11.855], [6.308, 7.692, 13.409]]}, "structure_after_r2SCAN": {"cell_angstrom": [10.5, 10.5, 29.0], "elements": "O Si O O Si O O O O O O O Si Si O O Si Si O O Si O O O O O O Si Si O Si Si O Si Si Si O Si O O O Si Si O O O O O Si Si O O Si Si O O O O O O Si O O O O Si O O O O Si O O O O Hf O O Hf O O O O O O O Hf O O O O O O Hf O O O O Hf O O O Hf Hf O O Hf Hf O O O O O O O O Hf O Hf O Hf Hf O Hf O Hf O Hf O Hf Hf O Hf O O Hf O Hf Hf O O Hf O Hf O Yb O Hg O Hg O O O O O Yb Hg Yb O O Yb Hg", "tags": "111010100010011100000100100111111011000101011111000100100001010010110010122222112211112221212122112212111122211111121222122221212111212122211211111111111111111111", "positions_angstrom": [[9.776, 8.324, 9.843], [9.392, 8.309, 11.432], [6.778, 0.833, 12.158], [10.174, 3.996, 5.215], [5.261, 3.181, 10.974], [6.128, 1.006, 5.692], [3.793, 3.495, 10.391], [4.032, 7.667, 8.316], [0.287, 7.834, 7.53], [8.171, 8.088, 7.88], [4.83, 2.829, 12.531], [9.475, 1.37, 5.606], [5.433, 10.312, 6.587], [3.532, 4.793, 9.455], [4.672, 9.577, 13.462], [2.586, 10.002, 15.26], [9.619, 8.668, 8.28], [2.504, 10.096, 6.848], [2.319, 4.42, 5.593], [2.261, 8.677, 6.046], [0.765, 8.012, 5.986], [7.005, 6.861, 10.005], [1.303, 0.606, 6.475], [10.314, 9.224, 5.375], [8.253, 9.479, 11.49], [5.412, 8.695, 6.269], [7.575, 3.194, 5.516], [8.958, 5.748, 13.012], [1.386, 6.309, 14.133], [2.24, 5.485, 10.066], [5.962, 5.948, 10.849], [8.196, 0.596, 11.322], [10.27, 3.94, 9.724], [4.936, 7.294, 7.012], [1.758, 6.659, 11.122], [10.51, 4.423, 11.238], [6.409, 2.52, 7.819], [6.594, 1.3, 8.88], [6.242, 6.45, 7.459], [1.156, 3.663, 12.077], [8.523, 5.543, 8.438], [3.7, 0.128, 14.31], [10.264, 0.127, 6.259], [7.925, 1.029, 9.746], [9.093, 4.453, 12.047], [2.191, 6.641, 12.722], [6.395, 4.32, 10.94], [5.505, 6.462, 12.299], [9.132, 2.937, 5.923], [0.816, 5.0, 5.847], [6.099, 10.469, 8.07], [2.223, 7.976, 10.326], [6.217, 2.586, 6.194], [9.75, 4.507, 8.312], [0.226, 8.642, 12.256], [9.269, 3.171, 7.527], [0.504, 5.069, 7.445], [4.152, 6.164, 6.135], [0.719, 6.55, 5.282], [4.343, 9.454, 10.302], [3.755, 4.588, 6.366], [0.231, 6.092, 11.148], [2.544, 9.824, 8.44], [3.454, 4.271, 7.929], [9.492, 1.28, 11.949], [7.463, 6.754, 8.452], [4.749, 5.79, 9.794], [5.548, 1.787, 10.117], [3.888, 0.28, 6.446], [4.923, 3.544, 5.867], [3.308, 8.702, 9.353], [9.679, 10.195, 7.722], [6.499, 4.093, 16.005], [3.034, 2.485, 21.508], [0.308, 2.476, 21.702], [4.438, 7.726, 21.998], [3.066, 0.728, 23.459], [8.317, 0.728, 23.459], [5.543, 4.346, 17.742], [8.561, 7.11, 12.213], [0.302, 5.973, 21.707], [8.312, 4.227, 23.473], [7.411, 5.1, 18.187], [7.297, 7.657, 19.263], [7.264, 10.07, 18.021], [10.236, 4.254, 16.392], [9.684, 4.223, 21.998], [3.062, 4.225, 23.468], [0.627, 0.721, 23.517], [10.395, 1.547, 17.536], [3.025, 5.97, 21.51], [2.15, 4.955, 14.713], [8.275, 5.971, 21.512], [0.616, 7.707, 17.222], [8.284, 2.487, 21.512], [0.308, 9.471, 21.699], [3.284, 1.059, 17.649], [1.741, 6.249, 18.029], [1.775, 2.476, 23.09], [8.314, 7.724, 23.463], [4.948, 6.356, 18.09], [5.873, 7.731, 23.528], [8.564, 9.304, 19.443], [10.678, 2.268, 19.427], [1.896, 2.394, 15.525], [9.74, 4.199, 19.843], [4.438, 4.227, 21.997], [7.026, 2.479, 23.095], [5.554, 9.476, 21.706], [10.384, 10.461, 15.485], [9.471, 0.641, 19.859], [3.752, 7.836, 19.849], [5.419, 2.488, 18.33], [4.241, 4.291, 19.835], [4.378, 0.682, 19.931], [0.623, 7.724, 23.522], [1.638, 4.12, 16.631], [5.878, 0.727, 23.52], [9.69, 7.722, 21.995], [5.87, 4.227, 23.526], [6.049, 7.974, 17.774], [4.443, 0.729, 21.994], [3.062, 7.724, 23.465], [7.022, 5.976, 23.098], [5.559, 2.48, 21.705], [3.295, 6.012, 19.235], [5.551, 5.979, 21.711], [9.002, 0.333, 16.827], [3.032, 9.474, 21.509], [8.764, 5.96, 19.359], [1.638, 0.624, 16.582], [1.764, 1.031, 19.682], [1.774, 9.471, 23.09], [2.971, 0.946, 13.053], [8.284, 9.474, 21.51], [3.109, 9.761, 19.294], [0.62, 4.223, 23.524], [9.694, 0.723, 21.992], [7.024, 9.476, 23.092], [4.648, 9.325, 17.855], [9.609, 9.141, 17.664], [1.77, 5.971, 23.094], [6.786, 7.549, 15.963], [3.433, 2.398, 19.245], [9.501, 6.563, 17.558], [8.484, 5.24, 16.195], [1.683, 3.367, 18.6], [10.501, 10.462, 13.352], [7.421, 1.016, 15.827], [5.924, 3.496, 14.169], [4.738, 1.058, 15.143], [7.844, 5.437, 14.126], [9.756, 7.717, 19.925], [1.254, 7.351, 15.384], [3.622, 4.308, 17.26], [5.491, 0.74, 17.192], [6.878, 10.588, 14.031], [2.468, 3.082, 13.495], [10.327, 5.952, 13.864], [1.715, 9.325, 17.855], [4.71, 0.315, 11.661], [6.085, 7.271, 14.084]]}, "run_times": ["melt and quench of 2 cells with the learned potential PET-MAD, 64 runs (162 atoms): 2,066 to 5,110 s each on 4 vCPUs (AMD EPYC, Intel Xeon).", "r²SCAN relaxation in VASP, 114 runs (162 atoms): 1,235 to 19,064 s each on 16 vCPUs (AMD EPYC, Intel Xeon).", "HSE06 single point in VASP, 3 runs (162 atoms): 1,603 to 1,974 s each on 16 vCPUs (AMD EPYC)."]}